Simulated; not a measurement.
{"formula": "MnTi2O5", "space_group": "C2/c", "property": "band gap", "method": {"name": "HSE06, without phonons or spin–orbit coupling", "program": "dft", "known_error": "In our tests on 44 magnetic insulators of 3d metals, HSE06 missed the measured gap, mostly an edge of absorption, by 0.7 eV on average, and was usually too wide."}, "notes": ["Coordinates of k are in the reciprocal axes of the conventional cell.", "The remaining notes are on the crystal's structure and ground state.", "r²SCAN+U can choose the wrong magnetic order, or give one to a crystal that really has none."], "caution": "The crystal's structure or ground state is in some doubt; see the notes after the results.", "structure": {"cell": {"a": 10.017, "b": 5.297, "c": 7.09, "beta": 110.13}, "sites": [["Mn", "4a", 0, 0, 0], ["Ti", "8f", 0.1337, 0.4863, 0.2178], ["O", "4e", 0, 0.2264, 0.25], ["O", "8f", 0.0866, 0.362, 0.9434], ["O", "8f", 0.1984, 0.1801, 0.6704]], "relaxed_in": "r²SCAN+U (U = 1.7 eV on Mn and 1.4 eV on Ti)", "starting_structure": "a calculated one from the Open Quantum Materials Database"}, "values": {"band_gap_eV": 2.46, "gap_type": "indirect", "valence_top_at": "zone-boundary point k = (1, 0, −0.5)", "conduction_bottom_at": "zone-boundary point k = (0.5, 0.5, −0.5)", "least_direct_gap_eV": 2.66, "least_direct_gap_at": "zone-boundary point k = (0.5, 0.5, −0.5)", "sizes_of_the_largest_moments_within_atomic_spheres_μB": {"Mn": 4.2}}, "ground_state": {"method": "r²SCAN+U", "program": "dft", "energy_above_hull_meV_per_atom": 35, "band_gap_eV": 1.62, "magnetic_order": "antiferromagnetic"}, "notes_on_the_results": {"notes": ["The remaining notes are on the crystal's structure and ground state.", "Another structure of this formula, one built by analogy in space group Cmcm, lies 19 meV per atom below the crystal."]}, "run_times": {"this_property": ["HSE06 single point with band energies (16 atoms, 45 k-points, bands at 6 k-points, spin-polarised): 42 s on 16 vCPUs (AMD EPYC)."]}}